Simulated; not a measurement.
{"material": "amorphous Zn₃₃Sn₂₆In₂₁Ga₂₀ oxide", "nominal_atomic_percent": {"Ga": 8.11, "In": 8.52, "O": 59.43, "Sn": 10.55, "Zn": 13.39}, "how_its_cells_were_made": "The learned potential PET-MAD-S 1.6 cooled 6 melts of about 97 atoms (starting temperature 3400 to 4100 K) at 74 to 240 K/ps, with its pressure corrected to DFT's, to 45% of their starting temperature, and then to 300 K in a few ps. VASP, in r²SCAN+rVV10 without spin, then relaxed each glass's atoms and volume at 0 K. Springs kept the hot anions from pairing. So fast a quench leaves more disorder than a real glass has, and the composition may really crystallise or unmix.", "cell": "Number 4 of 6. One cell's values scatter about the glass's.", "atoms_in_the_cell": {"Ga": 7, "In": 9, "O": 57, "Sn": 10, "Zn": 13}, "structure": {"method": "A learned potential's quench, last relaxed in r²SCAN+rVV10 by our DFT code.", "cubic_cell_side_angstrom": 10.748, "positions_angstrom": {"Ga": [[3.9, 2.24, 9.17], [4.27, 0.27, 3.77], [5.52, 2.47, 5.28], [1.45, 10.22, 2.15], [9.29, 6.51, 0.7], [9.51, 3.88, 8.93], [9.47, 6.21, 6.22]], "In": [[8.24, 3.16, 5.37], [9.49, 1.31, 1.89], [10.05, 10.07, 9.85], [4.27, 2.74, 1.36], [3.09, 7.1, 7.18], [5.42, 9.96, 8.46], [0.0, 1.19, 5.12], [2.41, 9.94, 9.44], [0.44, 6.55, 9.24]], "O": [[4.26, 1.12, 5.43], [5.39, 2.36, 10.27], [10.74, 3.04, 1.2], [1.33, 10.72, 6.26], [0.89, 0.53, 9.0], [8.52, 7.97, 10.34], [2.75, 2.27, 10.62], [3.14, 6.12, 3.56], [0.69, 3.66, 9.12], [10.59, 10.61, 3.27], [2.0, 5.43, 5.79], [0.36, 0.34, 0.83], [2.14, 5.77, 8.41], [7.67, 2.31, 1.26], [6.87, 0.83, 8.37], [0.74, 5.12, 3.43], [2.76, 9.78, 0.78], [9.46, 2.09, 9.68], [1.96, 8.09, 5.73], [7.62, 3.71, 9.04], [5.29, 4.61, 1.55], [5.89, 6.38, 3.94], [6.99, 1.16, 5.31], [1.43, 2.81, 5.56], [6.53, 9.4, 6.79], [5.1, 1.12, 2.43], [0.82, 8.53, 9.91], [9.11, 9.7, 8.04], [10.38, 7.4, 7.44], [7.81, 6.53, 7.13], [9.41, 10.13, 5.5], [5.95, 8.0, 1.8], [1.33, 8.38, 2.72], [0.48, 6.24, 0.73], [5.89, 9.62, 10.45], [8.39, 0.03, 0.15], [6.74, 3.12, 3.78], [8.95, 8.01, 2.05], [2.45, 0.24, 3.49], [3.14, 3.03, 7.68], [7.88, 10.37, 2.7], [8.51, 5.33, 1.98], [3.58, 7.04, 0.79], [9.4, 5.59, 9.75], [3.79, 0.55, 8.42], [9.6, 2.44, 3.76], [7.71, 8.11, 4.55], [9.3, 1.84, 6.61], [3.71, 8.63, 8.47], [6.39, 3.81, 6.37], [2.6, 3.51, 2.34], [4.26, 3.77, 4.79], [10.22, 7.46, 4.71], [8.78, 5.13, 4.8], [4.99, 6.82, 6.43], [10.14, 4.61, 7.16], [4.47, 9.25, 4.37]], "Sn": [[2.42, 4.12, 4.23], [8.02, 0.21, 6.8], [7.45, 9.13, 0.97], [1.45, 4.14, 7.29], [5.9, 8.19, 5.27], [9.25, 9.12, 3.75], [1.35, 6.96, 4.16], [0.75, 2.05, 10.35], [4.71, 6.37, 2.28], [7.42, 1.89, 10.01]], "Zn": [[1.78, 7.72, 0.92], [0.02, 9.17, 6.7], [7.06, 4.0, 2.02], [8.46, 7.82, 8.38], [9.77, 4.3, 3.17], [7.86, 6.43, 3.53], [6.94, 1.26, 3.12], [2.46, 9.73, 4.99], [4.46, 8.82, 0.69], [2.77, 1.32, 6.68], [7.05, 4.95, 7.8], [1.17, 4.56, 1.46], [5.34, 5.21, 5.39]]}}, "density": {"method": "The volume that VASP's r²SCAN+rVV10 gave after the learned potential's quench.", "known_error": "It was 4% from the measured density (root mean square) in 45 oxide glasses and dense films.", "g_per_cm3": 5.98}, "thermal_conductivity": {"method": "Calculated by the harmonic theory of Allen and Feldman, in r²SCAN+rVV10 without spin, by our plane-wave PAW DFT code. That relaxed the cell's atoms again at its volume, to 0.003 eV/Å, and found its force constants by perturbation theory, at 500 eV and Γ. They were interpolated to 4×4×4 wavevectors, with the long-ranged forces of the Born charges. A mode's diffusivity sums its couplings to the others by the heat flux, and we gave that sum's delta function a Gaussian's standard deviation of 1 meV, which is four spacings of the lower half of the modes. The modes have Bose–Einstein statistics, and the structure is frozen at every temperature. Anharmonicity, the long free paths of sound waves, any electrons' heat and a film's interfaces are left out.", "known_error": "It usually reads low, and it failed its check on films. For about 55 bulk oxide glasses at room temperature, it gave a median 0.8 of the measured value, and 0.65 to 1.1 for eight in ten. About a quarter of those were measured as diffusivities, which we multiplied by our own heat capacities. For 19 oxide and nitride films the median was 0.8 too, but that range was 0.5 to 1.6, and it predicted the changes between one laboratory's films no better than assuming none. In–Zn and In–Ga–Zn oxides read 0.45 to 0.75, and no oxide of Hf or Zr could be checked. Other temperatures are nearly unchecked, and the cold values can be much lower still, as Si₃N₄'s was at 100 K.", "at_300_k_w_per_m_k": 0.797, "along_x_y_and_z_at_300_k_w_per_m_k": [0.82, 0.789, 0.781], "by_temperature_w_per_m_k": {"100 K": 0.434, "150 K": 0.577, "200 K": 0.677, "250 K": 0.747, "300 K": 0.797, "400 K": 0.857, "500 K": 0.889, "600 K": 0.908}}, "dielectric_response": {"method": "Perturbation theory in r²SCAN+rVV10 by our DFT code, on a shifted 2×2×2 mesh, with the ions' part from the harmonic modes at Γ. One soft mode can dominate that part in a cell.", "known_error": "These weren't themselves checked against measurements. In 356 oxide cells both constants were a median 2% above those of a method in VASP, whose static constant erred by about 25% against measured oxides. That one was 1.6 to 1.8 times too high for five of nine films with much La or Zr, and only 0.4 to 0.6 of the four highest measured constants, those of Nb₂O₅, SrTa₂O₆, LaLuO₃ and a bismuth borate.", "electronic_dielectric_constant": 4.07, "static_dielectric_constant": 12.4, "mean_born_charges_e": {"Ga": 2.97, "In": 3.21, "O": -2.06, "Sn": 4.05, "Zn": 2.11}}, "notes_on_the_results": {"remarks": ["1 of the 6 melts showed Bragg peaks at first, and ended amorphous only when cooled again, faster."]}, "run_times": ["r²SCAN+rVV10 relaxation, perturbation theory with a field and Allen–Feldman sums in our DFT code (96 atoms): 695 s on 16 vCPUs (AMD EPYC)."]}